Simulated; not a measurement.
{"formula": "Zr8C3N2", "space_group": "C2/m", "property": "relaxed structure and formation energy", "method": {"name": "r²SCAN", "program": "dft", "known_error": "On alloys and other crystals with few anions or none in our tests, it missed measured formation enthalpies by 0.05 eV per atom and volumes by 1.5% on average. Its competing phases and elements may have used any of our builds. Put on one zero, their energies agreed within 0.13 meV per atom in nine of ten, but about one magnetic run in fifty ended in another state."}, "notes": ["A learned potential took the relaxation's first steps, and DFT finished it. No distortion of lower symmetry was looked for, except any that an order of spins or orbitals brings, so the crystal may be unstable against one.", "The hull is built from a list of measured and predicted phases of these elements, in the same method. Most of those were relaxed by a learned potential and then loosely by DFT, which in a few left the potential's cell as it was.", "In our tests the cohesive energies of 22 transition metals missed by 0.4 eV per atom on average, and a compound carries its elements' errors in proportion.", "The states at the Fermi level are averaged over about 0.1 eV.", "A label such as Zr1 counts that element's sites, in the structure's order.", "The formation energy is relative to ω-Zr (lower in r²SCAN than its usual form), graphite and N₂ molecules.", "Our list of phases has no other structure of this formula, so none was compared."], "values": {"formation_energy_eV_per_atom": -1.14, "energy_above_hull_meV_per_atom": 27, "cohesive_energy_eV_per_atom": 7.14, "band_gap_eV": 0.0, "states_at_fermi_level_per_eV_per_atom": 0.36, "unenhanced_sommerfeld_coefficient_mJ_per_K2_per_mol_of_atoms": 0.85, "density_g_per_cm3": 6.47, "volume_Å3_per_atom": 15.66, "magnetic_order": "none", "dimensions_of_bonding": 3, "is_polar": false, "nearest_neighbours_Å": {"Zr–N": 2.25, "Zr–C": 2.27}, "neighbours": {"Zr1": "3 C (2 at 2.29 and 1 at 2.34 Å), 1 N at 2.34 Å and 12 Zr at 3.17 to 3.44 Å", "Zr2": "1 N at 2.25 Å, 2 C at 2.27 Å and 12 Zr at 3.13 to 3.52 Å", "Zr3": "2 N at 2.26 and 2.34 Å, 2 C at 2.28 and 2.33 Å and 12 Zr at 3.16 to 3.52 Å", "C1": "6 Zr (4 at 2.33 and 2 at 2.34 Å)", "C2": "6 Zr (2 at 2.27, 2 at 2.28 and 2 at 2.29 Å)", "N": "6 Zr (1 at 2.25, 2 at 2.26 and 3 at 2.34 Å)"}, "lowest_mixture_of_other_formulas": [{"formula": "Zr6C3N", "space_group": "C2/m", "share_of_atoms": 0.769, "formation_energy_eV_per_atom": -1.103, "structure_is_from": "our own calculations"}, {"formula": "Zr2N", "space_group": "P4_2/mnm", "share_of_atoms": 0.231, "formation_energy_eV_per_atom": -1.38, "structure_is_from": "the Materials Project"}], "energy_above_that_mixture_meV_per_atom": 27}, "structure": {"cell": {"a": 11.428, "b": 6.597, "c": 5.742, "beta": 109.82}, "sites": [["Zr", "4i", 0.1203, 0, 0.7411], ["Zr", "4i", 0.3761, 0, 0.2734], ["Zr", "8j", 0.1249, 0.2419, 0.2638], ["C", "2a", 0, 0, 0], ["C", "4h", 0, 0.2507, 0.5], ["N", "4i", 0.2501, 0, 0.5012]], "relaxed_in": "r²SCAN", "before_relaxation": {"source": "a calculated one from the Alexandria database", "space_group": "C2/m", "cell": {"a": 11.473, "b": 6.618, "c": 5.759, "beta": 109.87}, "sites": [["Zr", "4i", 0.1206, 0, 0.7422], ["Zr", "4i", 0.3759, 0, 0.2714], ["Zr", "8j", 0.1247, 0.242, 0.2629], ["C", "2a", 0, 0, 0], ["C", "4h", 0, 0.2511, 0.5], ["N", "4i", 0.2504, 0, 0.502]]}}, "notes_on_the_results": {"notes": ["Through its 3 C and 1 N, Zr1 shares edges with 5 Zr, and corners with 10 Zr (Zr–C/N–Zr 93 to 180°). Through its 2 C and 1 N, Zr2 shares edges with 3 Zr, and corners with 9 Zr (Zr–N/C–Zr 93 to 180°). Through its 2 C and 2 N, Zr3 shares edges with 5 Zr, and corners with 10 Zr (Zr–N/C–Zr 93 to 180°).", "The relaxed crystal is itself among the listed phases, one from Alexandria.", "No lower state came from starting with parallel spins."]}, "run_times": {"relaxation_and_ground_state": ["The learned potential PET-MAD, first guess at the structure, which DFT may not use (13 atoms): 13 s on 4 vCPUs (AMD EPYC).", "r²SCAN single point, 2 runs (13 atoms): 12 s (162 k-points, light settings) and 18 s (48 k-points, spin-polarised) on 4 vCPUs (AMD EPYC).", "r²SCAN single point, 3 runs (13 atoms): from 9 s (162 k-points, spin-polarised, light settings) to 12 s (448 k-points) on 16 vCPUs (AMD EPYC), summing to 31 s.", "r²SCAN relaxation (13 atoms, 196 k-points, 5 steps): 10 s on 16 vCPUs (AMD EPYC).", "r²SCAN single point with band energies (13 atoms, 216 k-points, bands at 297 k-points): 17 s on 16 vCPUs (AMD EPYC).", "Together these used 18 vCPU-minutes."]}}